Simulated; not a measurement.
{"series": "Capture at the levels of Ca_Hf in monoclinic HfO₂", "what_changes": "the charge", "about": "These values are gathered from the members' own records, and the series may have further members that aren't given here. A pair of members is compared in the methods that have both. The methods disagree on it if two put it in opposite orders, each by more than any stated margin, and it's otherwise too close to tell if one is within that margin. Signs are counted likewise. A percentage is null where the mean size is within the margin. Agreement between methods doesn't show that they're right.", "quantities": [{"quantity": "the level above the valence band, in eV", "methods_and_checks": ["DFT, in supercells of 120 to 224 sites, with the screened hybrid HSE06, r²SCAN with 1/ε∞ of exact exchange (DD-r²SCAN), the middle-range hybrid HISS and plain r²SCAN. Each has its own band edges and its own curves, along the line between the two charges' minima. A small v is a vacancy. HSE06's levels passed their lab check, missing 55 measured ones, mostly in Si, Ge and GaN, by 0.13 eV on average (10% of the gap), while HISS's and r²SCAN's failed it. HSE06's differences within a host missed by 0.14 eV, nearly their own mean size, its only three in oxides were about 0.4 eV too shallow, and no gate oxide or silicon nitride was checked."], "members": [{"member": "(0/-1)", "note": "-1 is never the stable charge. Its own record has further notes.", "HSE06": 1.6, "DD-r²SCAN": 1.81, "HISS": 2.13}, {"member": "(-1/-2)", "note": "-1 is never the stable charge.", "HSE06": 0.91, "DD-r²SCAN": 1.41, "HISS": 1.48, "r²SCAN": 0.28}], "agreement": {"margin": 0.03, "all methods": {"on_each_member's_sign": {"disagree": 0}, "on_each_pair's_order": {"disagree": 0}}, "DD-r²SCAN against HSE06": {"on_each_member's_sign": {"disagree": 0}, "on_each_pair's_order": {"disagree": 0}, "mean_difference": 0.355, "mean_absolute_difference_as_percent_of_the_mean_size": 28.3, "mean_absolute_difference_in_changes_between_members_as_percent_of_their_mean_size": 42.0}, "HISS against HSE06": {"on_each_member's_sign": {"disagree": 0}, "on_each_pair's_order": {"disagree": 0}, "mean_difference": 0.55, "mean_absolute_difference_as_percent_of_the_mean_size": 43.8, "mean_absolute_difference_in_changes_between_members_as_percent_of_their_mean_size": 5.8}}}, {"quantity": "the mean of the two charges' relaxation energies, in eV", "methods_and_checks": ["DFT, in supercells of 120 to 224 sites, with the screened hybrid HSE06, r²SCAN with 1/ε∞ of exact exchange (DD-r²SCAN), the middle-range hybrid HISS and plain r²SCAN. Each has its own band edges and its own curves, along the line between the two charges' minima. A small v is a vacancy. These missed their lab check: 20 in HSE06, mostly in GaN, were too large by 0.17 eV on average (53% of their mean), as an offset and not a factor, though changes within a host were good to 28%."], "members": [{"member": "(0/-1)", "note": "-1 is never the stable charge. Its own record has further notes. HSE06's and HISS's rest on an extended curve. In DD-r²SCAN the relaxation energy of Ca_Hf(0) is from a calculated point that the curves leave out, where the carrier has partly spread.", "DD-r²SCAN": 3.52, "HISS": 4.03}, {"member": "(-1/-2)", "note": "-1 is never the stable charge. HSE06's, DD-r²SCAN's, HISS's and r²SCAN's rest on an extended curve.", "HSE06": 1.14, "DD-r²SCAN": 1.31, "HISS": 1.45, "r²SCAN": 0.36}]}, {"quantity": "the classical barrier to capturing an electron, in eV, where the level is in the gap and the curves give one under 2.5", "methods_and_checks": ["DFT, in supercells of 120 to 224 sites, with the screened hybrid HSE06, r²SCAN with 1/ε∞ of exact exchange (DD-r²SCAN), the middle-range hybrid HISS and plain r²SCAN. Each has its own band edges and its own curves, along the line between the two charges' minima. A small v is a vacancy. These missed their lab check: half of 16 in HSE06 were 0.12 to 2.3 eV where the measured activation energy is under 0.09, so a high one doesn't show that the real capture is slow."], "members": [{"member": "(0/-1)", "note": "-1 is never the stable charge. Its own record has further notes. HSE06's and HISS's rest on an extended curve. In DD-r²SCAN the carrier moves to other atoms on the way to the conduction band, and the curves follow it.", "HSE06": 0.01, "DD-r²SCAN": 0.04, "HISS": 0.02}, {"member": "(-1/-2)", "note": "-1 is never the stable charge."}]}, {"quantity": "the classical barrier to capturing a hole, in eV, where the level is in the gap and the curves give one under 2.5", "methods_and_checks": ["DFT, in supercells of 120 to 224 sites, with the screened hybrid HSE06, r²SCAN with 1/ε∞ of exact exchange (DD-r²SCAN), the middle-range hybrid HISS and plain r²SCAN. Each has its own band edges and its own curves, along the line between the two charges' minima. A small v is a vacancy. These missed their lab check: half of 16 in HSE06 were 0.12 to 2.3 eV where the measured activation energy is under 0.09, so a high one doesn't show that the real capture is slow."], "members": [{"member": "(0/-1)", "note": "-1 is never the stable charge. Its own record has further notes. DD-r²SCAN's rests on an extended curve."}, {"member": "(-1/-2)", "note": "-1 is never the stable charge. HSE06's, DD-r²SCAN's, HISS's and r²SCAN's rest on an extended curve.", "HSE06": 0.0, "DD-r²SCAN": 0.01, "HISS": 0.0, "r²SCAN": 0.0}]}]}